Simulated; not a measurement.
{"formula": "YF3", "space_group": "P-3c1", "property": "point defect", "of": {"defect": "F vacancy", "site": ["F", "12g", 0.0675, 0.3742, 0.9211]}, "method": {"name": "r²SCAN supercell at one k-point, searched from several starting structures in PBEsol, corrected for its size, and set against HSE06's band edges", "program": "VASP 6.6.1, with our DFT code for the band edges and the permittivity, and pydefect 0.10.1 for the correction", "known_error": "Seven anion vacancies' levels were 0.6 eV from measured ones on average; formation energies were 0.5 eV off for Schottky and Frenkel pairs, nearly all in halides, and a like calculation of neutral oxygen vacancies was 0.8 eV off."}, "notes": ["The remaining notes are on the crystal's structure and ground state.", "A real form can lie above another if it is made at high pressure or temperature. DFT can also misrank two forms, as r²SCAN puts rutile above anatase, and hcp Co above bcc.", "The gap of a halide in r²SCAN is typically 25 to 35% too narrow, by our tests."], "caution": "Some of these results are doubtful; see the notes after them.", "structure": {"cell": {"a": 6.765, "c": 6.95}, "sites": [["Y", "6f", 0.3458, 0, 0.25], ["F", "2a", 0, 0, 0.25], ["F", "4d", "1/3", "2/3", 0.1822], ["F", "12g", 0.0675, 0.3742, 0.9211]], "relaxed_in": "r²SCAN", "starting_structure": "a calculated one from the Materials Project"}, "values": {"host_band_gap_eV": 10.02, "stable_charges": [1, 0, -1], "further_charges_may_be_stable": true, "transition_levels": [{"charges": "+1/0", "above_valence_band_eV": 7.8, "below_conduction_band_eV": 2.22}, {"charges": "0/-1", "above_valence_band_eV": 7.96, "below_conduction_band_eV": 2.06}], "formation_energy_with_fermi_level_at_valence_band_top_eV": {"+1": -6.99, "0": 0.81, "-1": 8.77}, "formation_energy_with_fermi_level_in_mid_gap_eV": -1.98, "growth_for_these_energies": {"favours_the_defect": "most", "chemical_potentials_from_elements_at_0_K_eV": {"F": -5.95}, "in_equilibrium_with": ["elemental Y"]}, "opposite_growth": {"chemical_potentials_from_elements_at_0_K_eV": {"F": -1.09}, "in_equilibrium_with": ["F₂ gas at 1000 K and 1 bar"], "adds_to_formation_energy_eV": 4.86}, "unpaired_electrons": {"+1": 0, "0": 1, "-1": 0}, "capture_of_a_carrier": {"charge_before": 0, "captures": "hole", "zero_phonon_line_eV": 7.8, "relaxation_energy_eV": 2.22, "mean_phonon_energy_meV": 38, "huang_rhys_factor": 59.1, "classical_barrier_to_nonradiative_capture_eV": 3.51, "emission_peak_if_radiative_eV": 5.58, "emission_width_at_300_K_eV": 0.86}}, "ground_state": {"method": "r²SCAN", "program": "our DFT code", "energy_above_hull_meV_per_atom": 27, "magnetic_order": "none"}, "notes_on_the_results": {"notes": ["Charges from +1 to −3 were calculated, in a supercell of 72 atoms whose images lie 9.7 Å apart. There, at one mean-value k-point, away from Γ, VASP relaxed 13 defect structures with PBEsol, and then, with r²SCAN, the best at each charge that the defect held. A relaxation stops, often at its first step in the second functional, once it is predicted to gain under 4 meV more in the first or 8 meV in the second, and that gain is counted. One that runs out of steps may have up to 50 meV left. The size correction (after Kumagai and Oba) uses a static permittivity of 12.5 to 14.4 by axis. Of three sites it is on the one that is lowest at a charge of +1, by 0.16 and 0.21 eV in PBEsol. Its other charges were started only there, and on another site its levels may differ.", "Aligned by the mean electrostatic potential, HSE06's valence-band top lies 1.08 eV below r²SCAN's, and its conduction-band bottom 0.48 eV above r²SCAN's, whose gap is 8.46 eV with the supercell's settings. Unless it is said below, a deep level stays put while those edges move, so its depth changes by that edge's shift.", "At a charge of +1, its 3 nearest Y (at first 2.31 to 2.47 Å away) move about 0.1 Å outwards, and its 8 nearest F (at first 2.51 to 2.68 Å away) move by up to 0.1 Å outwards and 0.6 Å inwards. At a charge of 0, with one unpaired electron and 76% of the atoms' spin on three Y, its 3 nearest Y (at first 2.31 to 2.47 Å away) move by under 0.05 Å on average, and its 8 nearest F (at first 2.51 to 2.68 Å away) move about 0.05 Å inwards. At a charge of −1, its 3 nearest Y (at first 2.31 to 2.47 Å away) move about 0.15 Å inwards, and its 8 nearest F (at first 2.51 to 2.68 Å away) move about 0.05 Å outwards. At a charge of −2, with one unpaired electron and 77% of the atoms' spin on three Y, its 3 nearest Y (at first 2.31 to 2.47 Å away) move by 0.1 to 0.6 Å inwards, and its 8 nearest F (at first 2.51 to 2.68 Å away) move by up to 0.5 Å outwards and 0.1 Å inwards. At a charge of −3, its 3 nearest Y (at first 2.31 to 2.47 Å away) move by 0.1 to 0.6 Å inwards, and its 8 nearest F (at first 2.51 to 2.68 Å away) move by up to 0.6 Å outwards and 0.1 Å inwards.", "At a charge of 0 the defect can capture a hole from the valence-band top, which frees 7.80 eV. The atoms then move, by 5.6 amu^½ Å in mass-weighted distance, and give 2.22 eV to phonons, so the emission peaks at 5.58 eV. Of that relaxation, 0.70 eV is the correction for the cell's size, mostly for the ions' polarisation beyond it. The motion and its forces are only those within the cell. By the forces that set off that motion, the phonons' mean energy is 38 meV, and so the Huang–Rhys factor is 59. That makes the band 0.68 eV wide at half its height in the cold, and 0.86 eV at 300 K. The two states' parabolas cross 3.5 eV up, which is the classical barrier to capture without light. Any error in HSE06's gap passes into these energies. Stiff modes rule the phonons' mean energy, so the Huang–Rhys factor is a lower bound. The hole is taken from its band's edge, though by this method it first traps itself in this crystal, by 1.73 eV, which would lower the zero-phonon line by as much. In our tests in GaN, this method's emission peaks were 0.15 to 0.9 eV too low.", "At a charge of −2 or −3 the defect has more electrons than its kind usually holds. The extra electrons may be trapped on the host's atoms beside it, and no run shows whether they would be lower if trapped far away.", "A charge more negative than −1 would be unusual for this defect, and isn't counted. A separate search, for the crystal's doping limits, found this defect lower, with a formation energy at the valence-band top of 8.62 eV at a charge of −1, though perhaps on another site. So a stable charge or a level may be missing or wrong here. Whether a charge more negative than −1 is stable isn't known, since that turns on an energy that this method can't give.", "These numbers aren't settled, and are only for information. With the Fermi level at the valence-band top, the formation energy came out at 17.90 eV at a charge of −2 and 27.31 eV at −3. Counted from the valence-band top, the runs put the level (−1/−2) at 9.13 eV and the level (−2/−3) at 9.41 eV.", "F₂ is taken as no richer than at 1000 K and 1 bar, and all else is at 0 K. With the Fermi level less than 6.99 eV above the valence-band top, or less than 1.25 eV below the conduction-band bottom, its energy is below zero, so it would form until it had pushed the Fermi level back.", "The charge 0 is stable by only 0.08 eV, which is within this method's error, so it may not be stable at all. HSE06 often makes so wide a gap too narrow, by a few tenths of an eV or, in the widest, by over 2 eV, so levels may lie further from one edge or both than is given, and one just inside the true gap may be missed. The edges' error also passes into the formation energies of charged states, and of those with a shallow or localised carrier.", "The remaining notes are on the crystal's structure and ground state.", "The crystal lies 27 meV per atom above another structure of this formula, a measured one (COD 4124705) in space group Pnma."]}, "run_times": {"this_property": ["Our DFT code, r²SCAN single point (24 atoms, 48 k-points): 8 s on 4 vCPUs (Intel Xeon 6975P-C).", "Our DFT code, HSE06 single point (24 atoms, 18 k-points): 24 s on 16 vCPUs (AMD EPYC).", "Our DFT code, r²SCAN single point with band energies (24 atoms, 5×5×5 k-mesh, bands at 4 k-points): 8 s on 4 vCPUs (AMD EPYC 9R45).", "Our DFT code, r²SCAN DFPT Γ-point phonons, permittivity and Born charges with their ground state (24 atoms, 48 k-points, further k-points of its own for the field's response): 49 s on 16 vCPUs (AMD EPYC).", "pydefect, finite-size charge corrections, 16 runs: 2 to 3 s each on 4 vCPUs (AMD EPYC), summing to 42 s.", "Its runs, timed or not, include those on the perfect crystal, and any on an element, but not those behind its hull of competing phases."]}}